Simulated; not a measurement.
{"material": "amorphous Dy₀.₇Ge₀.₃O₁.₆₅ on 4H-SiC", "family": "amorphous insulators on GaN and silicon carbide", "design": {"channel": "4H-SiC", "host": "Dy", "guest": "Ge", "share": 0.3, "nitrogen": 0}, "what": "one periodic stack of amorphous Dy₀.₇Ge₀.₃O₁.₆₅ and 4H-SiC(0001), with two interfaces", "formula": "Dy26C120Ge11H24O73Si120", "method": "Quenched from the melt with the learned potential PET-MAD, and partly relaxed in r²SCAN (our DFT code) with the channel's inner planes held. The barriers use this stack's line-up, HSE06 edges for the channel, and dielectric-dependent PBE0 edges for the vibrating glass. The channel is two mirrored halves, whose backs are capped with hydrogen and face each other across a gap.", "check_against_measurements": {"summary": "Barriers for holes were compared with 18 photoemission values from three groups, mostly of simple oxides on GaN. A change of insulator within one group's values was 0.63 eV off, against 1.03 eV for predicting no change, but among the metal oxides alone it was hardly better than predicting no change. Barriers for electrons failed the same check (1.6 eV off, no better than no change), and oxynitrides, the interface's own dipole and the other properties are unchecked.", "properties": {"barrier for holes": {"bar": "missed, with an error in a change of 0.63 eV, where 0.5 was allowed and predicting no change gives 1.03", "least_change_taken_as_resolved": "0.65 eV"}}, "failed": {"barrier for electrons": "an error in a change of 1.63 eV, against a bar of 0.50 and 1.60 for predicting no change"}}, "known_limit": "Against 12 measured cases on GaN and SiC, ten of this method's conduction edges were within about 0.8 eV, as often high as low. MgO's was about 3 eV too low, and that of an oxide of Al and Ti 1.5 eV too high. So a change in the barrier for electrons between insulators was no better than predicting none. Where our DFT code holds a lanthanide's 4f shell in the core, it uses pslibrary's PAW files with an added f projector. That projector was set by agreement with VASP, so a repeat in VASP isn't wholly independent.", "caveats": ["The learned potential treated Dy as Y. DFT has Dy with its 4f shell in the core, so the edges leave out any 4f levels.", "By our own rule, a cell is partly crystallised if its cations' strongest Bragg peak is over half a perfect crystal's. Glassy ones have 0.15 to 0.4 of it, and some lie between.", "The hybrid's gaps of these glasses can miss those of real films by about 2 eV either way. Silica's is 9.9 eV against a measured 8.9 (Afanas'ev and Stesmans, 2000), and MgO's barriers on GaN are 2.3 eV for holes and 0.1 for electrons, against a measured 1.2 and 2.8 (Supardan and colleagues, 2019)."], "quench_ps": 13.8, "partly_crystallised": false, "strongest_bragg_peak_of_the_cations": 0.227, "barriers_ev": {"electrons": 0.149, "holes": 2.433}, "r2scan_gap_at_one_k_point_ev": 2.737, "largest_force_left_ev_angstrom": 0.054, "structure_from_learned_potential": {"lattice_angstrom": [[9.228, 5.328, 0.0], [-9.228, 5.328, 0.0], [0.0, 0.0, 45.622]], "sites_fractional": [["Si", 0.0015, 0.5017, 0.6005], ["Si", 0.1661, 0.8337, 0.5992], ["Si", 0.9989, 0.9973, 0.6025], ["Si", 0.166, 0.3323, 0.6008], ["Si", 0.3338, 0.6683, 0.5997], ["Si", 0.3358, 0.165, 0.6028], ["Si", 0.5007, 0.5001, 0.6021], ["Si", 0.6652, 0.8351, 0.5993], ["Si", 0.5053, 0.003, 0.5984], ["Si", 0.6675, 0.3307, 0.6018], ["Si", 0.8307, 0.6695, 0.6017], ["Si", 0.8311, 0.1637, 0.599], ["C", 0.1666, 0.6666, 0.5862], ["C", 0.3351, 0.001, 0.5868], ["C", 0.1676, 0.1655, 0.5889], ["C", 0.3334, 0.4993, 0.5875], ["C", 0.4981, 0.8333, 0.5858], ["C", 0.5012, 0.333, 0.5884], ["C", 0.6643, 0.6657, 0.5869], ["C", 0.8358, 0.0002, 0.5865], ["C", 0.6693, 0.1695, 0.5855], ["C", 0.833, 0.5008, 0.5887], ["C", 0.9984, 0.8332, 0.5869], ["C", 0.9998, 0.333, 0.5871], ["Si", 0.1665, 0.6666, 0.5451], ["Si", 0.3336, 0.0006, 0.5455], ["Si", 0.1668, 0.1663, 0.5463], ["Si", 0.3336, 0.4997, 0.5457], ["Si", 0.4992, 0.8329, 0.5449], ["Si", 0.5002, 0.3332, 0.5463], ["Si", 0.6661, 0.6661, 0.5457], ["Si", 0.8343, 1.0, 0.5454], ["Si", 0.6672, 0.1676, 0.5448], ["Si", 0.833, 0.5001, 0.5462], ["Si", 0.9991, 0.8334, 0.5457], ["Si", 0.0001, 0.3333, 0.5455], ["C", 0.1667, 0.5, 0.5318], ["C", 0.3333, 0.8333, 0.5318], ["C", 0.1667, 1.0, 0.5318], ["C", 0.3333, 0.3333, 0.5318], ["C", 0.5, 0.6667, 0.5318], ["C", 0.5, 0.1667, 0.5318], ["C", 0.6667, 0.5, 0.5318], ["C", 0.8333, 0.8333, 0.5318], ["C", 0.6667, 1.0, 0.5318], ["C", 0.8333, 0.3333, 0.5318], ["C", 0.0, 0.6667, 0.5318], ["C", 0.0, 0.1667, 0.5318], ["Si", 0.1667, 0.5, 0.4903], ["Si", 0.3333, 0.8333, 0.4903], ["Si", 0.1667, 1.0, 0.4903], ["Si", 0.3333, 0.3333, 0.4903], ["Si", 0.5, 0.6667, 0.4903], ["Si", 0.5, 0.1667, 0.4903], ["Si", 0.6667, 0.5, 0.4903], ["Si", 0.8333, 0.8333, 0.4903], ["Si", 0.6667, 1.0, 0.4903], ["Si", 0.8333, 0.3333, 0.4903], ["Si", 0.0, 0.6667, 0.4903], ["Si", 0.0, 0.1667, 0.4903], ["C", 0.1667, 0.6667, 0.4765], ["C", 0.3333, 0.0, 0.4765], ["C", 0.1667, 0.1667, 0.4765], ["C", 0.3333, 0.5, 0.4765], ["C", 0.5, 0.8333, 0.4765], ["C", 0.5, 0.3333, 0.4765], ["C", 0.6667, 0.6667, 0.4765], ["C", 0.8333, 0.0, 0.4765], ["C", 0.6667, 0.1667, 0.4765], ["C", 0.8333, 0.5, 0.4765], ["C", 0.0, 0.8333, 0.4765], ["C", 0.0, 0.3333, 0.4765], ["Si", 0.1667, 0.6667, 0.4351], ["Si", 0.3333, 0.0, 0.4351], ["Si", 0.1667, 0.1667, 0.4351], ["Si", 0.3333, 0.5, 0.4351], ["Si", 0.5, 0.8333, 0.4351], ["Si", 0.5, 0.3333, 0.4351], ["Si", 0.6667, 0.6667, 0.4351], ["Si", 0.8333, 0.0, 0.4351], ["Si", 0.6667, 0.1667, 0.4351], ["Si", 0.8333, 0.5, 0.4351], ["Si", 0.0, 0.8333, 0.4351], ["Si", 0.0, 0.3333, 0.4351], ["C", 1.0, 0.5, 0.4214], ["C", 0.1667, 0.8333, 0.4214], ["C", 0.0, 0.0, 0.4214], ["C", 0.1667, 0.3333, 0.4214], ["C", 0.3333, 0.6667, 0.4214], ["C", 0.3333, 0.1667, 0.4214], ["C", 0.5, 0.5, 0.4214], ["C", 0.6667, 0.8333, 0.4214], ["C", 0.5, 1.0, 0.4214], ["C", 0.6667, 0.3333, 0.4214], ["C", 0.8333, 0.6667, 0.4214], ["C", 0.8333, 0.1667, 0.4214], ["Si", 1.0, 0.5, 0.3799], ["Si", 0.1667, 0.8333, 0.3799], ["Si", 0.0, 0.0, 0.3799], ["Si", 0.1667, 0.3333, 0.3799], ["Si", 0.3333, 0.6667, 0.3799], ["Si", 0.3333, 0.1667, 0.3799], ["Si", 0.5, 0.5, 0.3799], ["Si", 0.6667, 0.8333, 0.3799], ["Si", 0.5, 1.0, 0.3799], ["Si", 0.6667, 0.3333, 0.3799], ["Si", 0.8333, 0.6667, 0.3799], ["Si", 0.8333, 0.1667, 0.3799], ["C", 0.1667, 0.6667, 0.3661], ["C", 0.3333, 0.0, 0.3661], ["C", 0.1667, 0.1667, 0.3661], ["C", 0.3333, 0.5, 0.3661], ["C", 0.5, 0.8333, 0.3661], ["C", 0.5, 0.3333, 0.3661], ["C", 0.6667, 0.6667, 0.3661], ["C", 0.8333, 0.0, 0.3661], ["C", 0.6667, 0.1667, 0.3661], ["C", 0.8333, 0.5, 0.3661], ["C", 0.0, 0.8333, 0.3661], ["C", 0.0, 0.3333, 0.3661], ["H", 0.1667, 0.6667, 0.3426], ["H", 0.3333, 0.0, 0.3426], ["H", 0.1667, 0.1667, 0.3426], ["H", 0.3333, 0.5, 0.3426], ["H", 0.5, 0.8333, 0.3426], ["H", 0.5, 0.3333, 0.3426], ["H", 0.6667, 0.6667, 0.3426], ["H", 0.8333, 0.0, 0.3426], ["H", 0.6667, 0.1667, 0.3426], ["H", 0.8333, 0.5, 0.3426], ["H", 0.0, 0.8333, 0.3426], ["H", 0.0, 0.3333, 0.3426], ["Si", 0.001, 0.5026, 0.9995], ["Si", 0.1688, 0.8343, 0.9992], ["Si", 0.9999, 0.005, 0.0013], ["Si", 0.1671, 0.3373, 0.0021], ["Si", 0.3294, 0.6652, 0.0004], ["Si", 0.3298, 0.1686, 0.9994], ["Si", 0.4997, 0.5048, 0.9977], ["Si", 0.6665, 0.839, 0.0003], ["Si", 0.4988, 0.0019, 0.9989], ["Si", 0.6666, 0.3369, 0.9991], ["Si", 0.8352, 0.6726, 0.9981], ["Si", 0.835, 0.17, 0.0004], ["C", 0.1657, 0.6684, 0.0142], ["C", 0.3335, 0.003, 0.0133], ["C", 0.1661, 0.1695, 0.0145], ["C", 0.3344, 0.5018, 0.0139], ["C", 0.4969, 0.835, 0.0134], ["C", 0.4989, 0.3363, 0.0124], ["C", 0.6672, 0.6694, 0.0127], ["C", 0.8344, 0.0042, 0.0145], ["C", 0.6668, 0.1687, 0.0126], ["C", 0.833, 0.5041, 0.0128], ["C", 0.0016, 0.8374, 0.0126], ["C", 0.9998, 0.3358, 0.0144], ["Si", 0.1665, 0.6671, 0.0552], ["Si", 0.3335, 0.0004, 0.0548], ["Si", 0.1667, 0.167, 0.0556], ["Si", 0.334, 0.5004, 0.0553], ["Si", 0.4991, 0.8337, 0.0549], ["Si", 0.5, 0.3343, 0.0544], ["Si", 0.6667, 0.6665, 0.0545], ["Si", 0.8336, 0.0008, 0.0555], ["Si", 0.6665, 0.1669, 0.0547], ["Si", 0.833, 0.501, 0.0546], ["Si", 0.0001, 0.8337, 0.0548], ["Si", 0.9998, 0.3338, 0.0555], ["C", 0.1667, 0.5, 0.0689], ["C", 0.3333, 0.8333, 0.0689], ["C", 0.1667, 1.0, 0.0689], ["C", 0.3333, 0.3333, 0.0689], ["C", 0.5, 0.6667, 0.0689], ["C", 0.5, 0.1667, 0.0689], ["C", 0.6667, 0.5, 0.0689], ["C", 0.8333, 0.8333, 0.0689], ["C", 0.6667, 1.0, 0.0689], ["C", 0.8333, 0.3333, 0.0689], ["C", 0.0, 0.6667, 0.0689], ["C", 0.0, 0.1667, 0.0689], ["Si", 0.1667, 0.5, 0.1104], ["Si", 0.3333, 0.8333, 0.1104], ["Si", 0.1667, 1.0, 0.1104], ["Si", 0.3333, 0.3333, 0.1104], ["Si", 0.5, 0.6667, 0.1104], ["Si", 0.5, 0.1667, 0.1104], ["Si", 0.6667, 0.5, 0.1104], ["Si", 0.8333, 0.8333, 0.1104], ["Si", 0.6667, 1.0, 0.1104], ["Si", 0.8333, 0.3333, 0.1104], ["Si", 0.0, 0.6667, 0.1104], ["Si", 0.0, 0.1667, 0.1104], ["C", 0.1667, 0.6667, 0.1242], ["C", 0.3333, 0.0, 0.1242], ["C", 0.1667, 0.1667, 0.1242], ["C", 0.3333, 0.5, 0.1242], ["C", 0.5, 0.8333, 0.1242], ["C", 0.5, 0.3333, 0.1242], ["C", 0.6667, 0.6667, 0.1242], ["C", 0.8333, 0.0, 0.1242], ["C", 0.6667, 0.1667, 0.1242], ["C", 0.8333, 0.5, 0.1242], ["C", 0.0, 0.8333, 0.1242], ["C", 0.0, 0.3333, 0.1242], ["Si", 0.1667, 0.6667, 0.1656], ["Si", 0.3333, 0.0, 0.1656], ["Si", 0.1667, 0.1667, 0.1656], ["Si", 0.3333, 0.5, 0.1656], ["Si", 0.5, 0.8333, 0.1656], ["Si", 0.5, 0.3333, 0.1656], ["Si", 0.6667, 0.6667, 0.1656], ["Si", 0.8333, 0.0, 0.1656], ["Si", 0.6667, 0.1667, 0.1656], ["Si", 0.8333, 0.5, 0.1656], ["Si", 0.0, 0.8333, 0.1656], ["Si", 0.0, 0.3333, 0.1656], ["C", 1.0, 0.5, 0.1793], ["C", 0.1667, 0.8333, 0.1793], ["C", 0.0, 0.0, 0.1793], ["C", 0.1667, 0.3333, 0.1793], ["C", 0.3333, 0.6667, 0.1793], ["C", 0.3333, 0.1667, 0.1793], ["C", 0.5, 0.5, 0.1793], ["C", 0.6667, 0.8333, 0.1793], ["C", 0.5, 1.0, 0.1793], ["C", 0.6667, 0.3333, 0.1793], ["C", 0.8333, 0.6667, 0.1793], ["C", 0.8333, 0.1667, 0.1793], ["Si", 1.0, 0.5, 0.2208], ["Si", 0.1667, 0.8333, 0.2208], ["Si", 0.0, 0.0, 0.2208], ["Si", 0.1667, 0.3333, 0.2208], ["Si", 0.3333, 0.6667, 0.2208], ["Si", 0.3333, 0.1667, 0.2208], ["Si", 0.5, 0.5, 0.2208], ["Si", 0.6667, 0.8333, 0.2208], ["Si", 0.5, 1.0, 0.2208], ["Si", 0.6667, 0.3333, 0.2208], ["Si", 0.8333, 0.6667, 0.2208], ["Si", 0.8333, 0.1667, 0.2208], ["C", 0.1667, 0.6667, 0.2346], ["C", 0.3333, 0.0, 0.2346], ["C", 0.1667, 0.1667, 0.2346], ["C", 0.3333, 0.5, 0.2346], ["C", 0.5, 0.8333, 0.2346], ["C", 0.5, 0.3333, 0.2346], ["C", 0.6667, 0.6667, 0.2346], ["C", 0.8333, 0.0, 0.2346], ["C", 0.6667, 0.1667, 0.2346], ["C", 0.8333, 0.5, 0.2346], ["C", 0.0, 0.8333, 0.2346], ["C", 0.0, 0.3333, 0.2346], ["H", 0.1667, 0.6667, 0.258], ["H", 0.3333, 0.0, 0.258], ["H", 0.1667, 0.1667, 0.258], ["H", 0.3333, 0.5, 0.258], ["H", 0.5, 0.8333, 0.258], ["H", 0.5, 0.3333, 0.258], ["H", 0.6667, 0.6667, 0.258], ["H", 0.8333, 0.0, 0.258], ["H", 0.6667, 0.1667, 0.258], ["H", 0.8333, 0.5, 0.258], ["H", 0.0, 0.8333, 0.258], ["H", 0.0, 0.3333, 0.258], ["O", 0.6211, 0.3573, 0.7036], ["O", 0.4826, 0.722, 0.9155], ["O", 0.2134, 0.3198, 0.7799], ["Dy", 0.0059, 0.8046, 0.6691], ["O", 0.4816, 0.2963, 0.7623], ["O", 0.324, 0.6612, 0.6362], ["O", 0.4907, 0.9747, 0.7686], ["O", 0.1744, 0.8325, 0.9634], ["O", 0.5282, 0.0197, 0.634], ["O", 0.9053, 0.652, 0.8041], ["Ge", 0.5424, 0.4264, 0.8833], ["Dy", 0.6525, 0.7066, 0.6662], ["O", 0.8433, 0.262, 0.6825], ["O", 0.2684, 0.2953, 0.7143], ["Dy", 0.5072, 0.1453, 0.7347], ["O", 0.7348, 0.2262, 0.7495], ["Dy", 0.7017, 0.1155, 0.8009], ["Dy", 0.9334, 0.1045, 0.6727], ["O", 0.344, 0.16, 0.6387], ["O", 0.1913, 0.5008, 0.6887], ["O", 0.7535, 0.9118, 0.6914], ["O", 0.9369, 0.1627, 0.7242], ["Dy", 0.3466, 0.0389, 0.8607], ["O", 0.0565, 0.2152, 0.9126], ["Ge", 0.1716, 0.507, 0.6523], ["Dy", 0.0239, 0.335, 0.8767], ["O", 0.9373, 0.1801, 0.7964], ["O", 0.528, 0.5454, 0.7044], ["O", 0.1788, 0.9217, 0.804], ["Dy", 0.0672, 0.8972, 0.9301], ["O", 0.0001, 0.497, 0.9644], ["O", 0.8689, 0.8813, 0.9074], ["Dy", 0.7579, 0.7363, 0.8067], ["O", 0.8508, 0.174, 0.9637], ["O", 0.6637, 0.3332, 0.963], ["Ge", 0.2003, 0.1106, 0.7178], ["O", 0.7316, 0.3303, 0.8056], ["O", 0.9228, 0.9316, 0.8336], ["O", 0.2999, 0.1814, 0.8348], ["Dy", 0.8482, 0.4934, 0.934], ["O", 0.1604, 0.342, 0.6378], ["Dy", 0.503, 0.3104, 0.8097], ["O", 0.6572, 0.8437, 0.6339], ["Ge", 0.0049, 0.181, 0.9488], ["O", 0.3407, 0.1106, 0.6969], ["Ge", 0.4683, 0.8016, 0.7756], ["Ge", 0.8653, 0.279, 0.7213], ["Dy", 0.8198, 0.9315, 0.736], ["O", 0.5089, 0.5297, 0.8004], ["O", 0.1666, 0.8373, 0.6347], ["Ge", 0.0971, 0.6457, 0.8811], ["O", 0.6306, 0.7614, 0.8441], ["O", 0.0061, 0.0243, 0.9639], ["Dy", 0.1808, 0.6367, 0.7232], ["O", 0.1841, 0.7917, 0.6927], ["O", 0.8452, 0.6857, 0.9617], ["Dy", 0.7968, 0.942, 0.8677], ["O", 0.5119, 0.2455, 0.8885], ["O", 0.9929, 0.5225, 0.8529], ["O", 0.5399, 0.1173, 0.8354], ["O", 0.3016, 0.9786, 0.9105], ["O", 0.2332, 0.0369, 0.7495], ["Dy", 0.8538, 0.4875, 0.7711], ["Dy", 0.4108, 0.4577, 0.7538], ["Dy", 0.6795, 0.7223, 0.9331], ["O", 0.0183, 0.5063, 0.6368], ["O", 0.5669, 0.0823, 0.6877], ["O", 0.3925, 0.4512, 0.8835], ["O", 0.3153, 0.6499, 0.9648], ["O", 0.0924, 0.7207, 0.7577], ["O", 0.7163, 0.5843, 0.7528], ["O", 0.384, 0.6697, 0.7477], ["Dy", 0.734, 0.3177, 0.8577], ["O", 0.0612, 0.4921, 0.7864], ["Dy", 0.1244, 0.6897, 0.8151], ["O", 0.817, 0.1546, 0.6353], ["Dy", 0.3564, 0.8172, 0.9337], ["O", 0.955, 0.4641, 0.7278], ["O", 0.3657, 0.7233, 0.8076], ["Dy", 0.3233, 0.5006, 0.9297], ["O", 0.1641, 0.3963, 0.8348], ["Ge", 0.1034, 0.8788, 0.7688], ["O", 0.664, 0.5199, 0.9111], ["O", 0.9568, 0.9113, 0.7703], ["Dy", 0.3518, 0.9605, 0.6652], ["Dy", 0.4772, 0.1754, 0.9361], ["O", 0.4927, 0.5146, 0.9618], ["O", 0.8246, 0.6806, 0.6373], ["Dy", 0.4278, 0.3327, 0.6748], ["Ge", 0.0899, 0.3556, 0.7988], ["O", 0.9964, 0.9927, 0.6388], ["O", 0.8183, 0.6801, 0.6965], ["O", 0.3165, 0.1657, 0.9636], ["O", 0.6611, 0.8601, 0.7761], ["O", 0.6241, 0.458, 0.8486], ["O", 0.1825, 0.5614, 0.8994], ["O", 0.2203, 0.7921, 0.8592], ["O", 0.0335, 0.9908, 0.702], ["O", 0.8246, 0.1617, 0.8537], ["Dy", 0.4166, 0.5809, 0.8381], ["Ge", 0.6832, 0.1757, 0.658], ["O", 0.4924, 0.0048, 0.9622], ["O", 0.6732, 0.8573, 0.9657], ["O", 0.8497, 0.3569, 0.899], ["O", 0.6673, 0.3138, 0.6385], ["Ge", 0.6848, 0.5344, 0.716], ["Dy", 0.1004, 0.0906, 0.8093], ["O", 0.5005, 0.4992, 0.6384], ["O", 0.1613, 0.3314, 0.9652], ["O", 0.0126, 0.6938, 0.9075]]}, "structure_after_r2scan": {"lattice_angstrom": [[9.228, 5.328, 0.0], [-9.228, 5.328, 0.0], [0.0, 0.0, 45.622]], "sites_fractional": [["Si", 0.0014, 0.5001, 0.6007], ["Si", 0.1657, 0.8317, 0.5994], ["Si", 0.9988, 0.996, 0.6026], ["Si", 0.1657, 0.3309, 0.6008], ["Si", 0.3334, 0.6666, 0.5999], ["Si", 0.3352, 0.1631, 0.603], ["Si", 0.5001, 0.4982, 0.6023], ["Si", 0.6656, 0.834, 0.6001], ["Si", 0.5052, 0.0014, 0.5984], ["Si", 0.6668, 0.3294, 0.602], ["Si", 0.831, 0.668, 0.6018], ["Si", 0.8311, 0.1625, 0.599], ["C", 0.1664, 0.6653, 0.5863], ["C", 0.3347, 0.9992, 0.587], ["C", 0.1674, 0.1643, 0.589], ["C", 0.3334, 0.4981, 0.5876], ["C", 0.4986, 0.8318, 0.5862], ["C", 0.5008, 0.3316, 0.5886], ["C", 0.6644, 0.6647, 0.5873], ["C", 0.8353, 0.9988, 0.5868], ["C", 0.669, 0.1684, 0.5856], ["C", 0.8327, 0.4993, 0.5889], ["C", 0.9986, 0.832, 0.5871], ["C", 0.9995, 0.3316, 0.5871], ["Si", 0.1665, 0.6664, 0.5452], ["Si", 0.3335, 0.0002, 0.5456], ["Si", 0.1668, 0.166, 0.5464], ["Si", 0.3336, 0.4995, 0.5458], ["Si", 0.4992, 0.8326, 0.5451], ["Si", 0.5002, 0.333, 0.5463], ["Si", 0.6661, 0.666, 0.5459], ["Si", 0.8342, 0.9996, 0.5455], ["Si", 0.6672, 0.1675, 0.5449], ["Si", 0.833, 0.4998, 0.5463], ["Si", 0.9992, 0.8332, 0.5458], ["Si", 0.9999, 0.333, 0.5455], ["C", 0.1667, 0.5, 0.5318], ["C", 0.3333, 0.8333, 0.5318], ["C", 0.1667, 1.0, 0.5318], ["C", 0.3333, 0.3333, 0.5318], ["C", 0.5, 0.6667, 0.5318], ["C", 0.5, 0.1667, 0.5318], ["C", 0.6667, 0.5, 0.5318], ["C", 0.8333, 0.8333, 0.5318], ["C", 0.6667, 1.0, 0.5318], ["C", 0.8333, 0.3333, 0.5318], ["C", 0.0, 0.6667, 0.5318], ["C", 0.0, 0.1667, 0.5318], ["Si", 0.1667, 0.5, 0.4903], ["Si", 0.3333, 0.8333, 0.4903], ["Si", 0.1667, 1.0, 0.4903], ["Si", 0.3333, 0.3333, 0.4903], ["Si", 0.5, 0.6667, 0.4903], ["Si", 0.5, 0.1667, 0.4903], ["Si", 0.6667, 0.5, 0.4903], ["Si", 0.8333, 0.8333, 0.4903], ["Si", 0.6667, 1.0, 0.4903], ["Si", 0.8333, 0.3333, 0.4903], ["Si", 0.0, 0.6667, 0.4903], ["Si", 0.0, 0.1667, 0.4903], ["C", 0.1667, 0.6667, 0.4765], ["C", 0.3333, 0.0, 0.4765], ["C", 0.1667, 0.1667, 0.4765], ["C", 0.3333, 0.5, 0.4765], ["C", 0.5, 0.8333, 0.4765], ["C", 0.5, 0.3333, 0.4765], ["C", 0.6667, 0.6667, 0.4765], ["C", 0.8333, 0.0, 0.4765], ["C", 0.6667, 0.1667, 0.4765], ["C", 0.8333, 0.5, 0.4765], ["C", 0.0, 0.8333, 0.4765], ["C", 0.0, 0.3333, 0.4765], ["Si", 0.1667, 0.6667, 0.4351], ["Si", 0.3333, 0.0, 0.4351], ["Si", 0.1667, 0.1667, 0.4351], ["Si", 0.3333, 0.5, 0.4351], ["Si", 0.5, 0.8333, 0.4351], ["Si", 0.5, 0.3333, 0.4351], ["Si", 0.6667, 0.6667, 0.4351], ["Si", 0.8333, 0.0, 0.4351], ["Si", 0.6667, 0.1667, 0.4351], ["Si", 0.8333, 0.5, 0.4351], ["Si", 0.0, 0.8333, 0.4351], ["Si", 0.0, 0.3333, 0.4351], ["C", 1.0, 0.5, 0.4214], ["C", 0.1667, 0.8333, 0.4214], ["C", 0.0, 0.0, 0.4214], ["C", 0.1667, 0.3333, 0.4214], ["C", 0.3333, 0.6667, 0.4214], ["C", 0.3333, 0.1667, 0.4214], ["C", 0.5, 0.5, 0.4214], ["C", 0.6667, 0.8333, 0.4214], ["C", 0.5, 1.0, 0.4214], ["C", 0.6667, 0.3333, 0.4214], ["C", 0.8333, 0.6667, 0.4214], ["C", 0.8333, 0.1667, 0.4214], ["Si", 1.0, 0.5, 0.3799], ["Si", 0.1667, 0.8333, 0.3799], ["Si", 0.0, 0.0, 0.3799], ["Si", 0.1667, 0.3333, 0.3799], ["Si", 0.3333, 0.6667, 0.3799], ["Si", 0.3333, 0.1667, 0.3799], ["Si", 0.5, 0.5, 0.3799], ["Si", 0.6667, 0.8333, 0.3799], ["Si", 0.5, 1.0, 0.3799], ["Si", 0.6667, 0.3333, 0.3799], ["Si", 0.8333, 0.6667, 0.3799], ["Si", 0.8333, 0.1667, 0.3799], ["C", 0.1667, 0.6667, 0.3661], ["C", 0.3333, 0.0, 0.3661], ["C", 0.1667, 0.1667, 0.3661], ["C", 0.3333, 0.5, 0.3661], ["C", 0.5, 0.8333, 0.3661], ["C", 0.5, 0.3333, 0.3661], ["C", 0.6667, 0.6667, 0.3661], ["C", 0.8333, 0.0, 0.3661], ["C", 0.6667, 0.1667, 0.3661], ["C", 0.8333, 0.5, 0.3661], ["C", 0.0, 0.8333, 0.3661], ["C", 0.0, 0.3333, 0.3661], ["H", 0.1667, 0.6667, 0.3426], ["H", 0.3333, 0.0, 0.3426], ["H", 0.1667, 0.1667, 0.3426], ["H", 0.3333, 0.5, 0.3426], ["H", 0.5, 0.8333, 0.3426], ["H", 0.5, 0.3333, 0.3426], ["H", 0.6667, 0.6667, 0.3426], ["H", 0.8333, 0.0, 0.3426], ["H", 0.6667, 0.1667, 0.3426], ["H", 0.8333, 0.5, 0.3426], ["H", 0.0, 0.8333, 0.3426], ["H", 0.0, 0.3333, 0.3426], ["Si", 0.0006, 0.5003, 0.9996], ["Si", 0.1685, 0.8323, 0.9995], ["Si", 0.9997, 0.0024, 0.0014], ["Si", 0.1665, 0.335, 0.0022], ["Si", 0.3288, 0.6629, 0.0006], ["Si", 0.3299, 0.1673, 0.9997], ["Si", 0.4991, 0.5027, 0.998], ["Si", 0.6667, 0.8371, 0.0001], ["Si", 0.4986, 0.9998, 0.9991], ["Si", 0.666, 0.3343, 0.9994], ["Si", 0.835, 0.6699, 0.9981], ["Si", 0.835, 0.1678, 0.0004], ["C", 0.1654, 0.6665, 0.0142], ["C", 0.3334, 0.0015, 0.0133], ["C", 0.1658, 0.1677, 0.0145], ["C", 0.3338, 0.4998, 0.014], ["C", 0.4971, 0.833, 0.0133], ["C", 0.499, 0.335, 0.0126], ["C", 0.6672, 0.6678, 0.0126], ["C", 0.834, 0.002, 0.0145], ["C", 0.6668, 0.1667, 0.0126], ["C", 0.8327, 0.5019, 0.0127], ["C", 0.0013, 0.8352, 0.0126], ["C", 0.9996, 0.3341, 0.0144], ["Si", 0.1664, 0.6667, 0.0552], ["Si", 0.3335, 0.0, 0.0548], ["Si", 0.1666, 0.1667, 0.0556], ["Si", 0.3337, 0.5, 0.0553], ["Si", 0.499, 0.8333, 0.0548], ["Si", 0.4999, 0.334, 0.0545], ["Si", 0.6667, 0.6662, 0.0544], ["Si", 0.8335, 0.0004, 0.0555], ["Si", 0.6666, 0.1664, 0.0547], ["Si", 0.8329, 0.5006, 0.0545], ["Si", 1.0, 0.8333, 0.0548], ["Si", 0.9997, 0.3335, 0.0554], ["C", 0.1667, 0.5, 0.0689], ["C", 0.3333, 0.8333, 0.0689], ["C", 0.1667, 1.0, 0.0689], ["C", 0.3333, 0.3333, 0.0689], ["C", 0.5, 0.6667, 0.0689], ["C", 0.5, 0.1667, 0.0689], ["C", 0.6667, 0.5, 0.0689], ["C", 0.8333, 0.8333, 0.0689], ["C", 0.6667, 1.0, 0.0689], ["C", 0.8333, 0.3333, 0.0689], ["C", 0.0, 0.6667, 0.0689], ["C", 0.0, 0.1667, 0.0689], ["Si", 0.1667, 0.5, 0.1104], ["Si", 0.3333, 0.8333, 0.1104], ["Si", 0.1667, 1.0, 0.1104], ["Si", 0.3333, 0.3333, 0.1104], ["Si", 0.5, 0.6667, 0.1104], ["Si", 0.5, 0.1667, 0.1104], ["Si", 0.6667, 0.5, 0.1104], ["Si", 0.8333, 0.8333, 0.1104], ["Si", 0.6667, 1.0, 0.1104], ["Si", 0.8333, 0.3333, 0.1104], ["Si", 0.0, 0.6667, 0.1104], ["Si", 0.0, 0.1667, 0.1104], ["C", 0.1667, 0.6667, 0.1242], ["C", 0.3333, 0.0, 0.1242], ["C", 0.1667, 0.1667, 0.1242], ["C", 0.3333, 0.5, 0.1242], ["C", 0.5, 0.8333, 0.1242], ["C", 0.5, 0.3333, 0.1242], ["C", 0.6667, 0.6667, 0.1242], ["C", 0.8333, 0.0, 0.1242], ["C", 0.6667, 0.1667, 0.1242], ["C", 0.8333, 0.5, 0.1242], ["C", 0.0, 0.8333, 0.1242], ["C", 0.0, 0.3333, 0.1242], ["Si", 0.1667, 0.6667, 0.1656], ["Si", 0.3333, 0.0, 0.1656], ["Si", 0.1667, 0.1667, 0.1656], ["Si", 0.3333, 0.5, 0.1656], ["Si", 0.5, 0.8333, 0.1656], ["Si", 0.5, 0.3333, 0.1656], ["Si", 0.6667, 0.6667, 0.1656], ["Si", 0.8333, 0.0, 0.1656], ["Si", 0.6667, 0.1667, 0.1656], ["Si", 0.8333, 0.5, 0.1656], ["Si", 0.0, 0.8333, 0.1656], ["Si", 0.0, 0.3333, 0.1656], ["C", 1.0, 0.5, 0.1793], ["C", 0.1667, 0.8333, 0.1793], ["C", 0.0, 0.0, 0.1793], ["C", 0.1667, 0.3333, 0.1793], ["C", 0.3333, 0.6667, 0.1793], ["C", 0.3333, 0.1667, 0.1793], ["C", 0.5, 0.5, 0.1793], ["C", 0.6667, 0.8333, 0.1793], ["C", 0.5, 1.0, 0.1793], ["C", 0.6667, 0.3333, 0.1793], ["C", 0.8333, 0.6667, 0.1793], ["C", 0.8333, 0.1667, 0.1793], ["Si", 1.0, 0.5, 0.2208], ["Si", 0.1667, 0.8333, 0.2208], ["Si", 0.0, 0.0, 0.2208], ["Si", 0.1667, 0.3333, 0.2208], ["Si", 0.3333, 0.6667, 0.2208], ["Si", 0.3333, 0.1667, 0.2208], ["Si", 0.5, 0.5, 0.2208], ["Si", 0.6667, 0.8333, 0.2208], ["Si", 0.5, 1.0, 0.2208], ["Si", 0.6667, 0.3333, 0.2208], ["Si", 0.8333, 0.6667, 0.2208], ["Si", 0.8333, 0.1667, 0.2208], ["C", 0.1667, 0.6667, 0.2346], ["C", 0.3333, 0.0, 0.2346], ["C", 0.1667, 0.1667, 0.2346], ["C", 0.3333, 0.5, 0.2346], ["C", 0.5, 0.8333, 0.2346], ["C", 0.5, 0.3333, 0.2346], ["C", 0.6667, 0.6667, 0.2346], ["C", 0.8333, 0.0, 0.2346], ["C", 0.6667, 0.1667, 0.2346], ["C", 0.8333, 0.5, 0.2346], ["C", 0.0, 0.8333, 0.2346], ["C", 0.0, 0.3333, 0.2346], ["H", 0.1667, 0.6667, 0.258], ["H", 0.3333, 0.0, 0.258], ["H", 0.1667, 0.1667, 0.258], ["H", 0.3333, 0.5, 0.258], ["H", 0.5, 0.8333, 0.258], ["H", 0.5, 0.3333, 0.258], ["H", 0.6667, 0.6667, 0.258], ["H", 0.8333, 0.0, 0.258], ["H", 0.6667, 0.1667, 0.258], ["H", 0.8333, 0.5, 0.258], ["H", 0.0, 0.8333, 0.258], ["H", 0.0, 0.3333, 0.258], ["O", 0.6206, 0.3489, 0.7049], ["O", 0.4804, 0.7172, 0.9156], ["O", 0.2097, 0.307, 0.7795], ["Dy", 0.0062, 0.803, 0.6692], ["O", 0.4798, 0.284, 0.7624], ["O", 0.3232, 0.6588, 0.6366], ["O", 0.4879, 0.9632, 0.7692], ["O", 0.1741, 0.8288, 0.9637], ["O", 0.5289, 0.0174, 0.6341], ["O", 0.8988, 0.637, 0.8049], ["Ge", 0.5372, 0.4152, 0.8834], ["Dy", 0.6558, 0.6986, 0.6662], ["O", 0.8416, 0.258, 0.6823], ["O", 0.2739, 0.289, 0.7145], ["Dy", 0.5065, 0.1343, 0.7346], ["O", 0.7341, 0.2137, 0.7491], ["Dy", 0.6965, 0.101, 0.8024], ["Dy", 0.9259, 0.0942, 0.6726], ["O", 0.3431, 0.1554, 0.639], ["O", 0.1893, 0.4977, 0.6887], ["O", 0.7553, 0.9009, 0.6932], ["O", 0.9417, 0.1635, 0.7232], ["Dy", 0.3417, 0.0275, 0.8611], ["O", 0.0537, 0.2059, 0.9127], ["Ge", 0.1706, 0.5031, 0.6522], ["Dy", 0.0177, 0.3207, 0.8765], ["O", 0.9311, 0.1638, 0.7956], ["O", 0.5306, 0.5389, 0.7047], ["O", 0.1735, 0.9112, 0.8045], ["Dy", 0.0617, 0.8859, 0.9304], ["O", 0.9992, 0.494, 0.9645], ["O", 0.8637, 0.8694, 0.907], ["Dy", 0.7525, 0.7228, 0.8064], ["O", 0.8515, 0.1705, 0.9637], ["O", 0.6617, 0.3282, 0.9633], ["Ge", 0.2022, 0.1036, 0.7175], ["O", 0.7255, 0.3152, 0.8059], ["O", 0.9169, 0.9195, 0.834], ["O", 0.2961, 0.1706, 0.8351], ["Dy", 0.8453, 0.4834, 0.9342], ["O", 0.1602, 0.3396, 0.6378], ["Dy", 0.4988, 0.2967, 0.8097], ["O", 0.6608, 0.842, 0.635], ["Ge", 0.0048, 0.1756, 0.949], ["O", 0.3421, 0.103, 0.6968], ["Ge", 0.4645, 0.789, 0.7758], ["Ge", 0.865, 0.2757, 0.7208], ["Dy", 0.8233, 0.9396, 0.7378], ["O", 0.5047, 0.5151, 0.8004], ["O", 0.1653, 0.8334, 0.635], ["Ge", 0.0938, 0.6334, 0.8811], ["O", 0.6254, 0.7442, 0.8442], ["O", 0.006, 0.0193, 0.9639], ["Dy", 0.1795, 0.6315, 0.7231], ["O", 0.184, 0.7887, 0.6935], ["O", 0.8449, 0.6804, 0.9614], ["Dy", 0.7876, 0.9264, 0.8677], ["O", 0.5062, 0.2341, 0.8884], ["O", 0.9889, 0.5093, 0.8531], ["O", 0.5362, 0.1049, 0.8363], ["O", 0.2957, 0.9712, 0.9107], ["O", 0.2324, 0.0266, 0.7493], ["Dy", 0.8483, 0.4743, 0.7715], ["Dy", 0.4087, 0.4456, 0.7533], ["Dy", 0.6758, 0.7133, 0.9334], ["O", 0.0176, 0.5032, 0.637], ["O", 0.568, 0.0775, 0.6877], ["O", 0.3884, 0.4415, 0.8839], ["O", 0.3143, 0.6463, 0.9649], ["O", 0.0924, 0.7099, 0.7596], ["O", 0.7134, 0.5725, 0.7535], ["O", 0.3795, 0.6569, 0.7482], ["Dy", 0.7283, 0.3063, 0.8581], ["O", 0.0531, 0.477, 0.7875], ["Dy", 0.1192, 0.6774, 0.8151], ["O", 0.8164, 0.1521, 0.6354], ["Dy", 0.3544, 0.814, 0.9343], ["O", 0.9532, 0.4595, 0.7284], ["O", 0.3626, 0.7096, 0.8081], ["Dy", 0.3207, 0.496, 0.93], ["O", 0.1557, 0.3742, 0.8345], ["Ge", 0.1031, 0.8703, 0.7688], ["O", 0.6587, 0.5071, 0.9114], ["O", 0.9549, 0.9006, 0.7705], ["Dy", 0.3509, 0.9544, 0.6649], ["Dy", 0.4762, 0.171, 0.9365], ["O", 0.4916, 0.5121, 0.9619], ["O", 0.8256, 0.6786, 0.6375], ["Dy", 0.4345, 0.3266, 0.6746], ["Ge", 0.0841, 0.34, 0.7982], ["O", 0.9957, 0.9895, 0.639], ["O", 0.8216, 0.6668, 0.6962], ["O", 0.3191, 0.1658, 0.9638], ["O", 0.6575, 0.8484, 0.7771], ["O", 0.6181, 0.4454, 0.8486], ["O", 0.1769, 0.5463, 0.8992], ["O", 0.2155, 0.7804, 0.8592], ["O", 0.0336, 0.987, 0.7024], ["O", 0.816, 0.1469, 0.8531], ["Dy", 0.4107, 0.5638, 0.8376], ["Ge", 0.6821, 0.1723, 0.6576], ["O", 0.4908, 0.0007, 0.9624], ["O", 0.6741, 0.8526, 0.9654], ["O", 0.8444, 0.3427, 0.8992], ["O", 0.6642, 0.3114, 0.6389], ["Ge", 0.6867, 0.528, 0.7165], ["Dy", 0.0957, 0.0786, 0.8099], ["O", 0.5008, 0.4954, 0.6388], ["O", 0.1601, 0.3272, 0.9652], ["O", 0.0104, 0.6825, 0.9076]]}, "definitions": "The barrier for holes is the channel's valence edge less the insulator's, and that for electrons is the insulator's conduction edge less the channel's. By our own rule, the glass's valence edge passes over one filled level for every 20 anions, which in oxides usually puts it 0.2 to 0.7 eV under the highest, and with nitrogen can put it further. Its conduction edge passes over up to as many empty levels that are spread over fewer than ten atoms.", "run_times": ["r²SCAN and HSE06 on the channel's crystal in our DFT code (8 atoms): 8 s on 16 vCPUs (Intel Xeon).", "melt, quench and vibrations of the glass with PET-MAD, 6 runs (106 atoms): 1,355 to 1,672 s each on 4 vCPUs (Intel Xeon).", "r²SCAN relaxation of the glass in our DFT code, 6 runs (106 atoms): 428 to 1,085 s each on 16 vCPUs (Intel Xeon).", "levels of the glass in our DFT code, once with HSE06 and twice with dielectric-dependent PBE0, 6 runs (106 atoms): 385 to 547 s each on 16 vCPUs (Intel Xeon).", "melt and quench of the insulator on the channel with PET-MAD, 10 runs (278 atoms): 793 to 1,710 s each on 16 vCPUs (AMD EPYC, Intel Xeon).", "r²SCAN relaxation of the stack in our DFT code, 10 runs (374 atoms): 296 to 803 s each on 16 vCPUs (Intel Xeon)."]}